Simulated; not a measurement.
{"formula": "Li3TmBi2Se6", "space_group": "C2/m", "property": "band gap", "method": {"name": "HSE06, without phonons or spin–orbit coupling, but for the values that name the coupling", "program": "Our DFT code (and our DFT code for the ground state's spin–orbit coupling)", "known_error": "In our tests on 56 compounds of Tl, Pb or Bi, HSE06 without spin–orbit coupling missed the measured gap by 0.5 eV on average, and was usually too wide."}, "notes": ["HSE06's band edges were sought on its k-mesh, at points where the ground state's bands lie at or near their edges, and where its own levels pointed to a narrower gap. So a place that symmetry doesn't fix is usually taken from those bands, and is only rough.", "Real 4f levels can lie within the gap, and absorb light below it.", "In our tests on 16 gaps under 4 eV, HSE06 with the coupling was 0.2 eV narrower than measured on average, and it can be 1 eV narrower in an ionic crystal.", "Coordinates of k are in the reciprocal axes of the conventional cell.", "The remaining notes are on the crystal's structure and ground state.", "Tm is calculated as trivalent, with its 4f electrons held in the core, so their moment and levels are left out. Its PAW file is pslibrary's, regenerated with an added f projector that was set by agreement with VASP.", "Tm's empty 4f level may really lie below the conduction band, and narrow the gap."], "values": {"band_gap_eV": 2.2, "gap_type": "indirect", "valence_top_at": "zone-boundary point k = (0, 1, 0)", "conduction_bottom_at": "near k = (0, 0, 0.2)", "least_direct_gap_eV": 2.52, "least_direct_gap_at": "zone-boundary point k = (0, 1, 0)", "band_gap_with_spin_orbit_eV": 1.55, "least_direct_gap_with_spin_orbit_eV": 1.94}, "structure": {"cell": {"a": 7.081, "b": 12.288, "c": 6.964, "beta": 109.81}, "sites": [["Li", "2a", 0, 0, 0], ["Li", "4g", 0, 0.3216, 0], ["Tm", "2d", 0, 0.5, 0.5], ["Bi", "4h", 0, 0.1652, 0.5], ["Se", "4i", 0.2617, 0, 0.7562], ["Se", "8j", 0.247, 0.3386, 0.7571]], "relaxed_in": "r²SCAN", "starting_structure": "a calculated one from the Alexandria database"}, "ground_state": {"method": "r²SCAN", "program": "Our DFT code, and our DFT code for spin–orbit coupling", "energy_above_hull_meV_per_atom": 6, "band_gap_eV": 1.99, "band_gap_with_spin_orbit_eV": 1.34, "magnetic_order_without_4f_moments": "none"}, "notes_on_the_results": {"notes": ["The gap with spin–orbit coupling is HSE06's, less the 0.65 eV that the coupling takes from the gap in r²SCAN on this structure. That is only an estimate. The least direct gap with it is estimated in the same way. HSE06 itself wasn't run with the coupling, which the build that ran it can't add with 4f electrons in the core.", "The remaining notes are on the crystal's structure and ground state.", "The earlier builds can't add it with PAW files that hold 4f electrons in the core. The two runs' gaps are 1.34 eV with the coupling and 1.99 eV without it, and the gap that is given adds that change to the ground state's own."]}, "run_times": {"this_property": ["Our DFT code, HSE06 single point with band energies (12 atoms, 36 k-points, bands at 6 k-points): 2.4 min on 16 vCPUs (Intel Xeon)."]}}